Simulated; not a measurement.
{"material": "IrO₂ on AlP(110)", "family": "semiconductors under one contact", "design": {"semiconductor": "AlP", "face": "(110)", "contact": "IrO2"}, "name": "IrO₂ on AlP(110)", "semiconductor": "AlP", "semiconductor_face": "(110)", "contact": "IrO2", "contact_structure": "rutile type", "contact_space_group": "P4_2/mnm", "spin": "none, so any magnetic order is left out", "terminating_element": null, "segregated_element": null, "method": "Periodic cells of alternating semiconductor and contact, each with two interfaces and its own orientation of the contact, which takes the strain. The learned potential PET-MAD chose each cell's endings and arrangement. Our DFT code then relaxed all but the semiconductor's middle in r²SCAN (PAW, 480 eV). A barrier joins r²SCAN's Fermi level to the bulk's HSE06 band edges through the electrostatic potential in that middle, with spin–orbit coupling in the valence edge. It and the interface energy are means of the cell's two interfaces. The interface energy is against the bulk semiconductor and the strained contact, whose strain energy is the learned potential's, at the chemical potentials given, which are in the middle of any range that is left free, and against the pure element for any added atoms. That with no reservoir has each cell at the potentials that favour it least, of those that the two crystals allow. A relaxation has settled once its forces are under 0.12 eV/Å and the next step promises under 0.03 eV, or once they are under 0.35 eV/Å and two steps have gained under 0.03 eV.", "check_against_measurements": {"summary": "The calculated electron barriers were compared with 84 published values, for cleanly laid metals and a few silicides on 16 semiconductors, and their difference between two semiconductors under one contact was 0.42 eV off (root mean square), or 0.38 eV without two partly finished cases. Diamond, SiC, GaN and ZnO were then set aside, as their barriers had been 0.6 to 1.2 eV off in separate checks of changing the contact, and on the other eleven it was 0.30 eV off, against 0.58 eV for predicting none, with barriers that were 0.16 eV too low on average, and nearly 0.4 eV on ZnS, ZnTe and CdTe. The difference between two contacts on one III–V crystal was worse than predicting none, and so was that between two nitrides or other such compounds on Si or Ge. On Ge, counting a later comparison, six of the seven contacts that were calculated under 0.35 eV measure 0.49 to 0.60. The ordered alloys, InAs, GaSb, AlSb, AlP, BP, BAs, BeTe, CdSe, the polar faces of CdS, compound contacts on any of these but Si and Ge, hole barriers, interface energies and the effect of changing the face are unchecked.", "properties": {"electron barrier": {"bar": "missed, with an error in a change of 0.42 eV, against a bar of 0.40 and 1.50 for predicting no change, once two partly finished cases are counted", "least_change_taken_as_resolved": "0.45 eV"}}, "failed": {"a barrier's change between two contacts on one III–V crystal": "an error in a change of 0.22 eV, against a bar of 0.40 and 0.17 for predicting no change", "a barrier's change between two nitrides or other such compounds on Si or Ge": "an error in a change of 0.36 eV, against a bar of 0.40 and 0.26 for predicting no change"}}, "notes": ["every interface is clean and at 0 K; the search lets the outer 3 to 4 Å of each crystal mix, which for a reactive metal can take up most or all of the contact, as that may be only 11 Å thick", "the search is short and can miss the lowest arrangement, and the barriers have no image lowering or band bending", "the k-mesh is shifted to leave out the zone's centre, so states at a band's very edge aren't sampled; a negative barrier means that the Fermi level lies in the band, and its size is rough", "VASP supplied the band edges' small steps from the k-mesh to the true extrema, and the spin–orbit shift"], "caution": "Some of these results are doubtful; see the notes after them.", "electron_barrier_eV": 1.15, "hole_barrier_eV": 1.11, "hse06_band_gap_eV": 2.26, "interface_energy_J_per_m2": -5.69, "interface_energy_with_no_reservoir_J_per_m2": -3.49, "values_are": "means over the cells", "cells_without_a_result": 0, "barrier_standard_error_eV": 0.52, "barrier_standard_error_is": "from the difference between a cell's two interfaces", "chemical_potentials_against_the_elements_eV": {"Al": -0.75, "P": -0.75, "Ir": -1.42, "O": -0.71}, "cells": [{"contact_face": "(100)", "contact_strains_percent": [-0.1, -0.4], "area_angstrom2": 42.3, "formula": "Al30Ir16O42P24", "electron_barrier_eV": 1.15, "hole_barrier_eV": 1.11, "interface_energy_J_per_m2": -5.69, "rough_electron_barriers_at_the_semiconductors_upper_and_lower_faces_from_the_field_in_its_middle_eV": [1.68, 0.63], "k_mesh": [6, 4, 1], "largest_force_eV_per_angstrom": 0.071, "relaxation_settled": true, "thickest_mixed_layer_angstrom": 1.9, "contact_atoms": 58, "contact_atoms_over_3.6_angstrom_from_the_semiconductors": 23, "structure_from_the_learned_potential": {"lattice_angstrom": [[0.0, 5.472, 0.0], [-7.738, 0.0, 0.0], [1.664, -0.843, 38.953]], "species": ["O", "O", "O", "O", "O", "O", "Al", "Ir", "Ir", "O", "O", "O", "O", "Al", "O", "O", "Al", "Al", "Al", "P", "P", "P", "P", "Al", "Al", "Al", "Al", "P", "P", "Al", "P", "Al", "P", "Al", "P", "Al", "P", "Al", "P", "Al", "P", "Al", "P", "Al", "P", "Al", "P", "Al", "P", "Al", "P", "Al", "P", "Al", "P", "Al", "P", "P", "P", "Al", "Al", "P", "Al", "P", "Al", "O", "O", "O", "O", "Al", "Al", "O", "O", "Ir", "Ir", "Al", "O", "O", "O", "O", "O", "O", "Ir", "Ir", "Ir", "O", "O", "O", "O", "O", "O", "Ir", "Ir", "Ir", "O", "O", "O", "O", "O", "O", "Ir", "Ir", "Ir", "O", "O", "O", "O", "O", "O", "Ir", "Ir", "Ir"], "cartesian_positions_angstrom": [[-5.5, 3.522, -16.238], [-2.918, 5.419, -16.237], [-0.332, 1.697, -16.109], [-2.982, 2.66, -15.74], [-5.588, 0.795, -15.556], [-0.158, 4.344, -15.365], [-7.316, 0.591, -14.893], [-2.171, 4.271, -14.88], [-4.741, 2.48, -14.802], [-4.016, 4.203, -14.206], [-1.258, 0.317, -13.768], [-1.44, 3.008, -13.499], [-6.301, 2.569, -13.402], [-7.609, 3.858, -13.4], [-6.53, 5.313, -13.345], [-3.91, 1.392, -13.184], [-4.787, 5.318, -13.113], [-2.156, 1.55, -12.848], [-5.698, 2.747, -11.645], [-3.799, 4.076, -11.429], [-0.078, 3.645, -11.003], [-1.395, 1.927, -10.34], [-5.69, 1.377, -9.672], [-7.684, 5.553, -9.666], [-4.316, 5.075, -9.539], [-1.865, 2.749, -7.975], [-5.845, 2.727, -7.714], [-0.007, 4.187, -7.698], [-3.838, 4.004, -7.593], [-3.843, 0.033, -5.769], [-5.816, 1.349, -5.794], [-0.028, 0.016, -5.76], [-1.925, 1.413, -5.916], [-1.935, 2.736, -3.869], [-3.869, 4.104, -3.869], [-5.804, 2.736, -3.869], [0.0, 4.104, -3.869], [0.0, 0.0, -1.935], [-1.935, 1.368, -1.935], [-3.869, 0.0, -1.935], [-5.804, 1.368, -1.935], [-5.804, 2.736, 0.0], [0.0, 4.104, 0.0], [-1.935, 2.736, 0.0], [-3.869, 4.104, 0.0], [-3.869, 0.0, 1.935], [-5.804, 1.368, 1.935], [0.0, 0.0, 1.935], [-1.935, 1.368, 1.935], [-1.935, 2.736, 3.869], [-3.869, 4.104, 3.869], [-5.804, 2.736, 3.869], [0.0, 4.104, 3.869], [-0.011, -0.041, 5.849], [-1.911, 1.363, 5.757], [-3.868, 0.031, 5.807], [-5.835, 1.354, 5.815], [-3.881, 4.034, 7.649], [-7.743, 4.138, 7.854], [-5.816, 2.777, 7.723], [-1.948, 2.71, 7.704], [-2.138, 1.197, 9.428], [-3.971, 5.186, 9.673], [-5.655, 1.383, 9.632], [-0.027, 0.262, 9.716], [-5.029, 2.027, 11.083], [-4.439, 4.733, 11.318], [-7.6, 5.037, 11.319], [-2.238, 3.431, 11.333], [-3.251, 1.988, 11.475], [-0.659, 3.68, 12.007], [-7.356, 2.343, 12.062], [-2.312, 0.69, 12.21], [-3.174, 4.497, 12.784], [-0.441, 0.723, 12.94], [-5.753, 2.398, 12.963], [-3.943, 2.586, 13.29], [-1.213, 4.391, 13.625], [-6.322, 0.833, 13.662], [-6.382, 3.588, 14.217], [-3.878, 5.437, 14.301], [-1.22, 1.781, 14.361], [-0.449, 3.391, 15.187], [-5.633, 5.224, 15.141], [-3.077, 1.602, 15.096], [-4.87, 1.418, 15.957], [-2.29, 3.25, 15.954], [-7.441, 5.048, 15.979], [-7.415, 2.31, 16.588], [-4.861, 4.127, 16.56], [-2.3, 0.532, 16.55], [-5.623, 2.499, 17.403], [-3.06, 4.344, 17.384], [-0.478, 0.688, 17.394], [-6.416, 0.86, 18.24], [-3.828, 2.715, 18.24], [-1.261, 4.531, 18.235], [-6.409, 3.6, 18.816], [-3.839, 5.45, 18.798], [-1.258, 1.794, 18.811], [-0.47, 3.422, 19.656], [-5.628, 5.235, 19.654], [-3.059, 1.609, 19.65], [-4.868, 1.408, 20.472], [-2.268, 3.236, 20.499], [-7.409, 5.038, 20.504], [-7.418, 2.323, 21.075], [-4.862, 4.133, 21.077], [-2.291, 0.494, 21.052], [-5.61, 2.473, 21.922], [-3.067, 4.349, 21.913], [-0.472, 0.689, 21.883]]}, "structure_relaxed_in_r2scan": {"lattice_angstrom": [[0.0, 5.472, 0.0], [-7.738, 0.0, 0.0], [1.667, -0.872, 38.921]], "species": ["O", "O", "O", "O", "O", "O", "Al", "Ir", "Ir", "O", "O", "O", "O", "Al", "O", "O", "Al", "Al", "Al", "P", "P", "P", "P", "Al", "Al", "Al", "Al", "P", "P", "Al", "P", "Al", "P", "Al", "P", "Al", "P", "Al", "P", "Al", "P", "Al", "P", "Al", "P", "Al", "P", "Al", "P", "Al", "P", "Al", "P", "Al", "P", "Al", "P", "P", "P", "Al", "Al", "P", "Al", "P", "Al", "O", "O", "O", "O", "Al", "Al", "O", "O", "Ir", "Ir", "Al", "O", "O", "O", "O", "O", "O", "Ir", "Ir", "Ir", "O", "O", "O", "O", "O", "O", "Ir", "Ir", "Ir", "O", "O", "O", "O", "O", "O", "Ir", "Ir", "Ir", "O", "O", "O", "O", "O", "O", "Ir", "Ir", "Ir"], "cartesian_positions_angstrom": [[-5.503, 3.55, -16.226], [-2.926, 5.46, -16.213], [-0.34, 1.71, -16.086], [-2.974, 2.705, -15.744], [-5.598, 0.819, -15.543], [-0.151, 4.362, -15.33], [-7.331, 0.623, -14.847], [-2.177, 4.307, -14.872], [-4.737, 2.495, -14.802], [-4.028, 4.232, -14.229], [-1.283, 0.371, -13.779], [-1.451, 3.046, -13.495], [-6.335, 2.518, -13.436], [-7.598, 3.836, -13.42], [-6.528, 5.289, -13.329], [-3.94, 1.411, -13.163], [-4.783, 5.313, -13.096], [-2.178, 1.595, -12.841], [-5.673, 2.68, -11.68], [-3.805, 4.036, -11.427], [-0.043, 3.594, -10.983], [-1.369, 1.908, -10.347], [-5.682, 1.357, -9.684], [-7.662, 5.53, -9.678], [-4.34, 5.038, -9.546], [-1.86, 2.731, -7.966], [-5.847, 2.718, -7.727], [-0.008, 4.178, -7.709], [-3.833, 3.993, -7.596], [-3.843, 0.025, -5.773], [-5.816, 1.348, -5.805], [-0.031, 0.007, -5.764], [-1.923, 1.41, -5.918], [-1.935, 2.736, -3.869], [-3.869, 4.104, -3.869], [-5.804, 2.736, -3.869], [0.0, 4.104, -3.869], [0.0, 0.0, -1.935], [-1.935, 1.368, -1.935], [-3.869, 0.0, -1.935], [-5.804, 1.368, -1.935], [-5.804, 2.736, 0.0], [0.0, 4.104, 0.0], [-1.935, 2.736, 0.0], [-3.869, 4.104, 0.0], [-3.869, 0.0, 1.935], [-5.804, 1.368, 1.935], [0.0, 0.0, 1.935], [-1.935, 1.368, 1.935], [-1.935, 2.736, 3.869], [-3.869, 4.104, 3.869], [-5.804, 2.736, 3.869], [0.0, 4.104, 3.869], [-0.012, -0.039, 5.845], [-1.913, 1.366, 5.762], [-3.871, 0.034, 5.805], [-5.838, 1.354, 5.817], [-3.883, 4.038, 7.65], [-7.743, 4.144, 7.857], [-5.816, 2.776, 7.721], [-1.952, 2.712, 7.708], [-2.134, 1.183, 9.433], [-3.977, 5.196, 9.666], [-5.651, 1.388, 9.643], [-0.011, 0.262, 9.722], [-5.041, 2.07, 11.087], [-4.438, 4.812, 11.328], [-7.603, 5.043, 11.329], [-2.264, 3.416, 11.358], [-3.266, 1.966, 11.491], [-0.669, 3.672, 11.984], [-7.365, 2.344, 12.076], [-2.306, 0.696, 12.253], [-3.176, 4.507, 12.792], [-0.441, 0.727, 12.952], [-5.758, 2.403, 12.947], [-3.95, 2.582, 13.276], [-1.193, 4.381, 13.605], [-6.324, 0.831, 13.665], [-6.372, 3.582, 14.224], [-3.884, 5.458, 14.291], [-1.221, 1.783, 14.368], [-0.45, 3.397, 15.176], [-5.631, 5.226, 15.145], [-3.076, 1.605, 15.103], [-4.86, 1.405, 15.968], [-2.287, 3.237, 15.956], [-7.422, 5.04, 15.979], [-7.41, 2.307, 16.582], [-4.846, 4.119, 16.545], [-2.284, 0.518, 16.54], [-5.618, 2.501, 17.399], [-3.055, 4.339, 17.38], [-0.468, 0.689, 17.39], [-6.413, 0.873, 18.245], [-3.826, 2.72, 18.239], [-1.259, 4.54, 18.234], [-6.411, 3.616, 18.803], [-3.834, 5.452, 18.794], [-1.255, 1.801, 18.807], [-0.464, 3.422, 19.653], [-5.624, 5.234, 19.651], [-3.054, 1.605, 19.645], [-4.86, 1.395, 20.471], [-2.266, 3.236, 20.493], [-7.406, 5.028, 20.511], [-7.405, 2.31, 21.065], [-4.852, 4.12, 21.064], [-2.283, 0.485, 21.038], [-5.614, 2.472, 21.913], [-3.071, 4.348, 21.904], [-0.471, 0.688, 21.875]]}}], "notes_on_the_results": {"notes": ["in its cell the two crystals have mixed, so the interface isn't abrupt: the barrier there is that of the mixed layer found, and not of the contact's own crystal and face, and the interface energy includes the heat of that reaction, as far as this thin cell and short search let it go", "the search could add or remove atoms at the chemical potentials given, as if from a reservoir, and the interface energy includes what that gained; had the two crystals been their only source, with pure elements left over, the same cells would give −3.49 J/m², or less if those elements reacted in turn"]}, "run_times": ["structure search with the learned potential PET-MAD, 2 runs (112 to 155 atoms): 524 to 584 s each on 16 vCPUs (AMD EPYC, Intel Xeon).", "r²SCAN relaxation in our DFT code (112 atoms): 42 s on 16 vCPUs (AMD EPYC).", "r²SCAN single point in our DFT code (112 atoms): 249 s on 16 vCPUs (AMD EPYC)."]}